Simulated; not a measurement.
{"formula": "Ti2Ru3Sb2", "space_group": "R3m", "property": "shifts of the vibrations at Γ with pressure", "method": {"name": "harmonic modes at Γ, from force constants by perturbation theory in r²SCAN, in cells with 2% less and more volume, with the shape and atoms relaxed", "program": "The DFT code, with our own scripts for the modes and their slopes", "known_error": "In our tests on 14 insulators without moments, half of 62 measured slopes, all under 10 cm⁻¹ per GPa, were met within 0.4, and nine in ten within 1.1."}, "notes": ["A Grüneisen parameter is −d ln ν/d ln V, and a slope is that times the frequency over the bulk modulus, both at zero pressure and 0 K.", "In our tests, two codes' Grüneisen parameters differed by up to 0.15 for lines above 170 cm⁻¹, and mostly by up to 0.4 for those from 90 to 150, and none under 90 was compared. For a line near 90 cm⁻¹ that pressure softens fast, they were −5.9 and −4.4.", "Polar modes are taken at their transverse frequencies.", "The values leave out spin–orbit coupling."], "caution": "The crystal's structure or ground state is in some doubt; see the notes after the results.", "structure": {"cell": {"a": 4.375, "c": 21.272}, "sites": [["Ti", "3a", 0, 0, 0], ["Ti", "3a", 0, 0, 0.4925], ["Ru", "3a", 0, 0, 0.1241], ["Ru", "3a", 0, 0, 0.6186], ["Ru", "3a", 0, 0, 0.8724], ["Sb", "3a", 0, 0, 0.2528], ["Sb", "3a", 0, 0, 0.7426]], "relaxed_in": "r²SCAN", "starting_structure": "a calculated one from the Open Quantum Materials Database"}, "values": {"highest_mode_slope_cm-1_per_GPa": 1.9, "highest_mode_gruneisen_parameter": 1.37, "least_gruneisen_parameter_of_modes_from_50_cm-1": 1.22, "modes": [{"frequency_cm-1": 119, "symmetry": "E", "allowed_in": "Raman and infrared", "gruneisen_parameter": 1.4, "slope_cm-1_per_GPa": 0.8, "kinetic_energy_and_motion": "Sb 61%, Ru 37%"}, {"frequency_cm-1": 170, "symmetry": "A1", "allowed_in": "Raman and infrared", "gruneisen_parameter": 1.22, "slope_cm-1_per_GPa": 1.1, "kinetic_energy_and_motion": "Sb 89%; stretches Ru–Sb"}, {"frequency_cm-1": 171, "symmetry": "E", "allowed_in": "Raman and infrared", "gruneisen_parameter": 1.7, "slope_cm-1_per_GPa": 1.5, "kinetic_energy_and_motion": "Ru 55%, Sb 29%, Ti 16%; stretches Ru–Sb"}, {"frequency_cm-1": 192, "symmetry": "A1", "allowed_in": "Raman and infrared", "gruneisen_parameter": 2.47, "slope_cm-1_per_GPa": 2.5, "kinetic_energy_and_motion": "Ru 75%; stretches Ru–Sb"}, {"frequency_cm-1": 209, "symmetry": "E", "allowed_in": "Raman and infrared", "gruneisen_parameter": 2.01, "slope_cm-1_per_GPa": 2.2, "kinetic_energy_and_motion": "Ru 48%, Ti 36%, Sb 16%"}, {"frequency_cm-1": 214, "symmetry": "A1", "allowed_in": "Raman and infrared", "gruneisen_parameter": 2.56, "slope_cm-1_per_GPa": 2.8, "kinetic_energy_and_motion": "Sb 48%, Ru 28%, Ti 24%; stretches Ru–Sb"}, {"frequency_cm-1": 220, "symmetry": "E", "allowed_in": "Raman and infrared", "gruneisen_parameter": 2.17, "slope_cm-1_per_GPa": 2.5, "kinetic_energy_and_motion": "Ru 52%, Ti 47%"}, {"frequency_cm-1": 230, "symmetry": "A1", "allowed_in": "Raman and infrared", "gruneisen_parameter": 1.96, "slope_cm-1_per_GPa": 2.3, "kinetic_energy_and_motion": "Ru 85%"}, {"frequency_cm-1": 231, "symmetry": "E", "allowed_in": "Raman and infrared", "gruneisen_parameter": 2.32, "slope_cm-1_per_GPa": 2.8, "kinetic_energy_and_motion": "Ti 64%, Ru 23%"}, {"frequency_cm-1": 236, "symmetry": "A1", "allowed_in": "Raman and infrared", "gruneisen_parameter": 1.76, "slope_cm-1_per_GPa": 2.1, "kinetic_energy_and_motion": "Ti 52%, Ru 48%"}, {"frequency_cm-1": 239, "symmetry": "E", "allowed_in": "Raman and infrared", "gruneisen_parameter": 2.14, "slope_cm-1_per_GPa": 2.6, "kinetic_energy_and_motion": "Sb 42%, Ru 39%, Ti 19%; stretches Ru–Sb"}, {"frequency_cm-1": 271, "symmetry": "A1", "allowed_in": "Raman and infrared", "gruneisen_parameter": 1.37, "slope_cm-1_per_GPa": 1.9, "kinetic_energy_and_motion": "Ti 90%"}], "bulk_modulus_GPa": 193, "percent_change_of_axes_for_1_percent_of_volume": {"a": 0.32, "c": 0.36}}, "ground_state": {"method": "r²SCAN", "program": "dft", "energy_above_hull_meV_per_atom": 0, "magnetic_order": "none"}, "notes_on_the_results": {"notes": ["A separate calculation of its harmonic spectrum, by frozen waves, found no imaginary mode at its own wavevectors.", "The remaining notes are on the crystal's structure and ground state.", "Without spin–orbit coupling, a narrow gap in r²SCAN of a compound of Sb, Te, Hg or Tl can be too wide as well as too narrow."]}, "run_times": {"this_property": ["r²SCAN relaxation in a fixed cell, 5 runs (7 atoms, 392 k-points): from 21 s (2 steps) to 46 s (6 steps) on 4 vCPUs (AMD EPYC), summing to 2.8 min.", "r²SCAN DFPT Γ-point phonons with their ground state, 3 runs (7 atoms, 196 k-points): 28 to 32 s each on 16 vCPUs, summing to 90 s.", "Together these used 35 vCPU-minutes."]}}